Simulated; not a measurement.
{"subject": "A step of wet etching: the Si–Si bond of SiH(OH)₂–SiH₃, attacked in water by ClO⁻, as an oxidant, with 3 further water molecules", "context": "The cluster is a free molecule that stands for one site of silicon, with no lattice to hold it. The etchant is met in alkaline hypochlorite. Clusters and etchants are crossed systematically, so this needn't be a workable etch, and one step's rate isn't a film's etch rate.", "cluster_smiles": "O[SiH:1](O)[SiH3:2]", "etchant_smiles": "[O-:3][Cl:4]", "numbered_atoms": "1 is the centre, 2 leaves it, and 3 or an atom like it attacks, and parts from 4. Protons on N, O, S and halogens are free to move, so the names are of the starting forms.", "total_charge": -1, "method": {"search": "A learned potential (OrbMol-v2), with a correction for the solvent that we fitted to DFT, searched at random for the complexes, intermediates and saddles, with protons passing directly or by way of the other molecules. It kept only paths on which the named etchant breaks the named bond, though a water may bind the centre too, and which leave the cluster's other bonds whole. So an attack by another of the molecules, on another bond or on a capping group may be faster. Most of that search ran on a quicker network that we taught to copy the potential, which then refined the lowest. All structures are closed shells, so no path by way of radicals, or of the solid's own electrons and holes, was searched.", "structures_and_vibrations": "B3LYP-D4 in PySCF, in a C-PCM continuum of water with SMD's radii (but at least 2 Å for metals), then converged the lowest candidates, followed each saddle downhill to both its ends by relaxations in short steps, and gave the vibrations, by differences of its forces. Its basis is def2-SVP on H to F, and def2-TZVP on heavier atoms without the main groups' f functions, with diffuse functions on N, chalcogens and halogens. Every structure, vibration and energy here is from DFT or beyond. ", "energies": "Final energies are single points by PySCF, in the def2-TZVPD basis with density fitting, in SMD's continuum of water at 25 °C, with SMD18's radii for Br and I and at least 2 Å for each metal. Elements past Kr have def2's scalar-relativistic core potentials, and there is no other relativity, no spin–orbit coupling and no counterpoise correction. The second continuum is C-PCM, with 1.2 times the van der Waals radii (1.32 Å for H, and at least 2.4 Å for metals) and no surface tensions. The values in a vacuum are on the same structures. There most ions with two or more negative charges don't bind their last electrons, which only the basis holds in. CCSD(T) is a composite estimate of its basis limit in a vacuum, with ωB97M-V's solvation energy added: Hartree–Fock in quadruple zeta, MP2's correlation extrapolated from triple and quadruple zeta (both by PySCF), and Psi4's DLPNO-CCSD(T) less its local MP2 in triple zeta, with its normal cut-offs, but for a tight one on pairs and looser ones on triples. The bases are jun-cc-pV(n+d)Z for H, B to F and Al to Cl, cc-pwCVnZ for the d block, and aug-cc-pwCVnZ less its highest diffuse shell for the heavier p block, with core potentials from Cu on. The d block's outer cores and the heavier p block's d shells are correlated, and other cores are frozen. On 14 small reactions of ours, the local approximation was 0.014 eV (0.6% of their mean size) from canonical CCSD(T) on average, and at most 0.04 eV (3%), and bound every complex a little too weakly.", "charges_and_bond_orders": "Charges, Wiberg's bond orders (both in intrinsic atomic orbitals) and frontier levels are ωB97M-V's in SMD. Atoms are numbered by their lines in that point's own structure, and angles are in degrees.", "free_energies": "A free energy adds to each method's energy the zero-point and thermal terms of a rigid rotor and harmonic oscillator, with Grimme's free-rotor entropy for soft modes, at 1 mol/L. Each state is the lowest arrangement that was found for it, with no symmetry number or entropy of conformers, so values are for one bond. Changes of conformer and of hydrogen bonds, the moves of protons away from an intermediate's centre or within the reactants' and products' complexes, and a metal's uptake of water are all taken to be fast.", "barriers_and_rates": "The barrier is the largest rise in free energy along the path, from the separate reactants, their complex, or any intermediate that is reached before that rise's top. B3LYP-D4, with estimated thermal terms, judges which minima off the path are so reached. But where such a minimum seemed deep enough to raise the barrier, and its way in lay within about 30 kJ/mol of that top, ωB97M-V at 25 °C settles it for all methods. Every method's barrier is along the path that is lowest by ωB97M-V, which needn't be its own lowest. Rates are Eyring's, with no tunnelling or recrossing. The continuum is that of pure water at 25 °C at every temperature, which is a rough stand-in for a hot or concentrated bath, and its own entropy is counted in the energy. Bringing molecules together costs a gas's entropy here, so a barrier from the separate reactants probably grows too fast with temperature, by roughly 15 kJ/mol in 100 K, and these rates give no reliable activation energy."}, "known_errors": "These calculations missed their check against measurements, in every method. On 31 measured rates of molecules in water, ωB97M-V's barriers are 13 kJ/mol (17%) off on average, which is over a hundredfold in rate. It orders 49 of 53 clearly different pairs of molecules' rates rightly, but its differences are about as far off as the measured ones are large. Against 19 etch rates of Si, Ge and their compounds, each taken as one site's barrier, it's 27 kJ/mol (30%) off, and orders only 16 of 21 clear pairs rightly, so it doesn't predict selectivities. Its 22 activation energies are 30 kJ/mol (51%) too low on average. No molecule tested an oxidation, fluoride's attack on Si, or any bond of Si or Ge but Si–O, and nothing tested HfO₂, ZrO₂, a low-k film or any III–V compound but AlN. For Si–Si and Si–H bonds, ωB97M-V's barriers are 4 kJ/mol (5%) off on average against five etch rates of silicon, in baths with no oxidant. The products' complex is the lowest oxidised form that was found, which may lie further steps beyond the last saddle. The search sought only the transfer of the oxidant's O, and not of its Cl, which may be much faster. In our own tests, three new searches in place of the one, with an earlier and less thorough way of following them up, moved 102 barriers by 4 kJ/mol (6%) on average, 13 of them by over 10, and by at most 26. Converging and vibrating the structures again in a triple-zeta basis on every atom moved 21 smaller cases' barriers by 1.2 kJ/mol (1.4%) on average, and by at most 4. The forces leave out the grid's response. Adding it, on a finer grid, moved 34 structures' free energies by 0.3 kJ/mol on average (0.4% of a typical barrier), and by at most 3.", "separate_reactants": {"about": "The zero of every level is the cluster alone at 1 mol/L, and the etchant together with its waters at 1 mol/L, each in the continuum.", "cluster": {"centre": "Si2", "centre's_charge": 1.24, "centre's_neighbours": [{"atoms": "Si2–Si4", "group": "SiH₃, which leaves", "length_ang": 2.342, "bond_order": 0.96, "charge": 0.35}, {"atoms": "Si2–O1", "group": "OH", "length_ang": 1.658, "bond_order": 0.75, "charge": -0.92, "hydrogen_bonds_accepted": 0, "angle_from_the_leaving_atom": 106}, {"atoms": "Si2–O3", "group": "OH", "length_ang": 1.658, "bond_order": 0.75, "charge": -0.92, "hydrogen_bonds_accepted": 0, "angle_from_the_leaving_atom": 106}, {"atoms": "Si2–H6", "group": "H", "length_ang": 1.486, "bond_order": 0.87, "charge": -0.21, "angle_from_the_leaving_atom": 115}], "highest_filled_eV": -10.141, "lowest_empty_eV": 0.832}, "etchant_with_its_waters": {"molecules": "OCl⁻ + 3 H₂O", "highest_filled_eV": -9.177, "imaginary_modes_counted_as_real_per_cm": ["35i"]}}, "mechanism": "oxidation in several steps", "lowest_path_found": [{"point": "the reactants' complex", "molecules": "Si₂H₆O₂ + OCl⁻ + 3 H₂O", "free_energy_at_25_C_kJ_per_mol": {"ωB97M-V": 12.8, "PBE0-D3(BJ)": 4.6, "r²SCAN-D4": 0.7, "LC-ωPBE-D3(BJ)": 15.6, "CCSD(T)": 16.9, "ωB97M-V in C-PCM": 7.8}, "energy_without_thermal_terms_by_ωB97M-V_kJ_per_mol": -59.0, "centre": "Si2", "centre's_charge": 1.24, "centre's_neighbours": [{"atoms": "Si2–Si4", "group": "SiH₃, which leaves", "length_ang": 2.359, "bond_order": 0.91, "charge": 0.28}, {"atoms": "Si2–O1", "group": "OH", "length_ang": 1.643, "bond_order": 0.79, "charge": -0.95, "hydrogen_bonds_accepted": 0, "angle_from_the_leaving_atom": 111}, {"atoms": "Si2–O3", "group": "OH", "length_ang": 1.65, "bond_order": 0.77, "charge": -0.94, "hydrogen_bonds_accepted": 0, "angle_from_the_leaving_atom": 111}, {"atoms": "Si2–H11", "group": "H", "length_ang": 1.484, "bond_order": 0.89, "charge": -0.19, "angle_from_the_leaving_atom": 110}], "imaginary_modes_counted_as_real_per_cm": ["59i"]}, {"point": "saddle 1", "what": "Between the two ends of its descents, Si2–O5 forms.", "unstable_mode_per_cm": "68i", "that_mode_mostly_changes": ["Si2–O5"], "free_energy_at_25_C_kJ_per_mol": {"ωB97M-V": 34.2, "PBE0-D3(BJ)": 35.8, "r²SCAN-D4": 30.3, "LC-ωPBE-D3(BJ)": 39.6, "CCSD(T)": 37.3, "ωB97M-V in C-PCM": 32.0}, "energy_without_thermal_terms_by_ωB97M-V_kJ_per_mol": -35.6, "centre": "Si2", "centre's_charge": 1.25, "centre's_neighbours": [{"atoms": "Si2–Si4", "group": "SiH₃, which leaves", "length_ang": 2.352, "bond_order": 0.92, "charge": 0.29}, {"atoms": "Si2–O1", "group": "OH", "length_ang": 1.664, "bond_order": 0.71, "charge": -0.93, "hydrogen_bonds_accepted": 0, "angle_from_the_leaving_atom": 111}, {"atoms": "Si2–O3", "group": "OH", "length_ang": 1.668, "bond_order": 0.74, "charge": -0.92, "hydrogen_bonds_accepted": 0, "angle_from_the_leaving_atom": 110}, {"atoms": "Si2–O5", "group": "O(Cl)", "length_ang": 2.827, "bond_order": 0.07, "charge": -0.75, "hydrogen_bonds_accepted": 3, "angle_from_the_leaving_atom": 75}, {"atoms": "Si2–H11", "group": "H", "length_ang": 1.48, "bond_order": 0.87, "charge": -0.2, "angle_from_the_leaving_atom": 114}]}, {"point": "intermediate 1", "what": "an adduct", "molecules": "Si₂H₆O₃Cl⁻ + 3 H₂O", "free_energy_at_25_C_kJ_per_mol": {"ωB97M-V": 19.0, "PBE0-D3(BJ)": 20.7, "r²SCAN-D4": 10.4, "LC-ωPBE-D3(BJ)": 29.5, "CCSD(T)": 21.0, "ωB97M-V in C-PCM": 17.0}, "energy_without_thermal_terms_by_ωB97M-V_kJ_per_mol": -49.4, "centre": "Si2", "centre's_charge": 1.24, "centre's_neighbours": [{"atoms": "Si2–Si4", "group": "SiH₃, which leaves", "length_ang": 2.381, "bond_order": 0.84, "charge": 0.28}, {"atoms": "Si2–O1", "group": "OH", "length_ang": 1.76, "bond_order": 0.56, "charge": -0.9, "hydrogen_bonds_accepted": 1, "angle_from_the_leaving_atom": 93}, {"atoms": "Si2–O3", "group": "OH", "length_ang": 1.7, "bond_order": 0.67, "charge": -0.89, "hydrogen_bonds_accepted": 1, "angle_from_the_leaving_atom": 119}, {"atoms": "Si2–O5", "group": "O(Cl)", "length_ang": 1.873, "bond_order": 0.45, "charge": -0.71, "hydrogen_bonds_accepted": 1, "angle_from_the_leaving_atom": 81}, {"atoms": "Si2–H11", "group": "H", "length_ang": 1.486, "bond_order": 0.84, "charge": -0.23, "angle_from_the_leaving_atom": 125}]}, {"point": "saddle 2", "what": "Between the two ends of its descents, Si4–O5 forms, Si2–Si4 breaks and O5–Cl6 breaks.", "unstable_mode_per_cm": "326i", "that_mode_mostly_changes": ["O5–Cl6", "Si4–O5"], "free_energy_at_25_C_kJ_per_mol": {"ωB97M-V": 35.7, "PBE0-D3(BJ)": 29.5, "r²SCAN-D4": 5.5, "LC-ωPBE-D3(BJ)": 58.7, "CCSD(T)": 34.7, "ωB97M-V in C-PCM": 34.5}, "energy_without_thermal_terms_by_ωB97M-V_kJ_per_mol": -30.6, "centre": "Si2", "centre's_charge": 1.32, "centre's_neighbours": [{"atoms": "Si2–Si4", "group": "SiH₃, which leaves", "length_ang": 2.437, "bond_order": 0.71, "charge": 0.3}, {"atoms": "Si2–O1", "group": "OH", "length_ang": 1.756, "bond_order": 0.57, "charge": -0.91, "hydrogen_bonds_accepted": 1, "angle_from_the_leaving_atom": 86}, {"atoms": "Si2–O3", "group": "OH", "length_ang": 1.696, "bond_order": 0.66, "charge": -0.89, "hydrogen_bonds_accepted": 1, "angle_from_the_leaving_atom": 119}, {"atoms": "Si2–O5", "group": "O(Cl)", "length_ang": 1.77, "bond_order": 0.55, "charge": -0.68, "hydrogen_bonds_accepted": 1, "angle_from_the_leaving_atom": 74}, {"atoms": "Si2–H11", "group": "H", "length_ang": 1.489, "bond_order": 0.84, "charge": -0.23, "angle_from_the_leaving_atom": 128}], "other_changing_bonds": [{"atoms": "Si4–O5", "length_ang": 2.592, "bond_order": 0.14}, {"atoms": "O5–Cl6", "length_ang": 1.871, "bond_order": 0.81}], "other_imaginary_modes_counted_as_real_per_cm": ["12i"]}, {"point": "the products' complex", "molecules": "Si₂H₆O₃ + Cl⁻ + 3 H₂O", "free_energy_at_25_C_kJ_per_mol": {"ωB97M-V": -523.5, "PBE0-D3(BJ)": -503.7, "r²SCAN-D4": -517.9, "LC-ωPBE-D3(BJ)": -509.7, "CCSD(T)": -523.0, "ωB97M-V in C-PCM": -534.3}, "energy_without_thermal_terms_by_ωB97M-V_kJ_per_mol": -604.3, "centre": "Si2", "centre's_charge": 1.67, "centre's_neighbours": [{"atoms": "Si2–Si4", "group": "SiH₃(O), which leaves", "length_ang": 3.167, "bond_order": 0, "charge": 1.04}, {"atoms": "Si2–O1", "group": "OH", "length_ang": 1.633, "bond_order": 0.79, "charge": -0.95, "hydrogen_bonds_accepted": 0}, {"atoms": "Si2–O3", "group": "OH", "length_ang": 1.637, "bond_order": 0.78, "charge": -0.93, "hydrogen_bonds_accepted": 0}, {"atoms": "Si2–O5", "group": "O(Si)", "length_ang": 1.64, "bond_order": 0.7, "charge": -1.03, "hydrogen_bonds_accepted": 0}, {"atoms": "Si2–H11", "group": "H", "length_ang": 1.47, "bond_order": 0.85, "charge": -0.21}]}], "barrier": {"at_25_C_kJ_per_mol": {"ωB97M-V": 35.7, "PBE0-D3(BJ)": 35.8, "r²SCAN-D4": 30.3, "LC-ωPBE-D3(BJ)": 58.7, "CCSD(T)": 37.3, "ωB97M-V in C-PCM": 34.5}, "range_over_the_methods_kJ_per_mol": 28.4, "that_range_as_percent_of_ωB97M-V's_barrier": 80, "by_ωB97M-V_it_runs": "from the separate reactants to saddle 2", "its_parts_by_ωB97M-V_kJ_per_mol": {"energy_in_a_vacuum": -88.3, "the_continuum": 57.7, "zero_point_energy": 11.2, "thermal_enthalpy": -1.6, "minus_T_times_entropy": 56.8}, "the_same_rise_by_the_structures'_B3LYP-D4_kJ_per_mol": 29.6}, "rates": [{"celsius": 25, "barrier_by_ωB97M-V_kJ_per_mol": 35.7, "log10_of_the_rate_per_second_with_1_mol_per_L_of_etchant": {"ωB97M-V": 6.5, "PBE0-D3(BJ)": 6.5, "r²SCAN-D4": 7.5, "LC-ωPBE-D3(BJ)": 2.5, "CCSD(T)": 6.3, "ωB97M-V in C-PCM": 6.8}, "log10_of_the_dilute_rate_constant_from_the_separate_reactants_by_ωB97M-V_L_per_mol_s": 6.5}, {"celsius": 80, "barrier_by_ωB97M-V_kJ_per_mol": 45.9, "log10_of_the_rate_per_second_with_1_mol_per_L_of_etchant": {"ωB97M-V": 6.1, "PBE0-D3(BJ)": 6.0, "r²SCAN-D4": 6.8, "LC-ωPBE-D3(BJ)": 2.7, "CCSD(T)": 5.7, "ωB97M-V in C-PCM": 6.3}}], "another_path": {"mechanism": "oxidation in one step", "points": ["the reactants' complex", {"point": "held point 1", "what": "No lower saddle was found for this part, in which Si2–O5 forms, Si4–O5 forms, Si2–Si4 breaks and O5–Cl6 breaks. In its place this is the structure relaxed with Si2–O5 held apart, from which DFT falls to the bonded side when it's let go.", "force_left_on_that_bond_eV_per_ang": 0.06, "free_energy_at_25_C_kJ_per_mol": {"ωB97M-V": 44.1, "PBE0-D3(BJ)": 41.8, "r²SCAN-D4": 37.0, "LC-ωPBE-D3(BJ)": 48.0, "CCSD(T)": 49.1, "ωB97M-V in C-PCM": 40.8}, "energy_without_thermal_terms_by_ωB97M-V_kJ_per_mol": -24.1, "centre": "Si2", "centre's_charge": 1.24, "centre's_neighbours": [{"atoms": "Si2–Si4", "group": "SiH₃, which leaves", "length_ang": 2.353, "bond_order": 0.92, "charge": 0.3}, {"atoms": "Si2–O1", "group": "OH", "length_ang": 1.656, "bond_order": 0.73, "charge": -0.92, "hydrogen_bonds_accepted": 1, "angle_from_the_leaving_atom": 111}, {"atoms": "Si2–O3", "group": "OH", "length_ang": 1.663, "bond_order": 0.75, "charge": -0.91, "hydrogen_bonds_accepted": 0, "angle_from_the_leaving_atom": 111}, {"atoms": "Si2–O5", "group": "O(Cl)", "length_ang": 3.368, "bond_order": 0, "charge": -0.82, "hydrogen_bonds_accepted": 1, "angle_from_the_leaving_atom": 64}, {"atoms": "Si2–H11", "group": "H", "length_ang": 1.481, "bond_order": 0.87, "charge": -0.19, "angle_from_the_leaving_atom": 114}]}, "the products' complex"], "barrier_at_25_C_kJ_per_mol": {"ωB97M-V": 44.1, "PBE0-D3(BJ)": 41.8, "r²SCAN-D4": 37.0, "LC-ωPBE-D3(BJ)": 48.0, "CCSD(T)": 49.1, "ωB97M-V in C-PCM": 40.8}}, "net_reaction": {"about": "That bond's reaction with the neutral reagent, between separate molecules in the continuum with no explicit water, each at 1 mol/L but for water, which is pure. The path's own products may differ from these, as by taking up water. Against eight measured equilibria, ωB97M-V's net reactions are 28 kJ/mol (109%) too favourable for the four in which HF replaces a borate's OH, and 6 (47%) off on average for the rest.", "smiles": "OCl + O[SiH](O)[SiH3] >> Cl + O[SiH](O)O[SiH3]", "free_energy_at_25_C_kJ_per_mol": {"ωB97M-V": -464.4, "PBE0-D3(BJ)": -439.8, "r²SCAN-D4": -457.6, "LC-ωPBE-D3(BJ)": -456.1, "CCSD(T)": -468.8, "ωB97M-V in C-PCM": -469.4}, "energy_without_thermal_terms_by_ωB97M-V_kJ_per_mol": -472.6}, "other_saddles_or_held_points": {"about": "These are the structures' own B3LYP-D4 energies, with no thermal terms, above the reactants' complex. None is on the paths above.", "list": [{"between": ["the reactants' complex", "an intermediate with the bond whole"], "is_a_saddle": true, "energy_kJ_per_mol": 35.8, "changing_bonds_ang": ["Si–O 2.31"]}, {"between": ["the products' complex", "an intermediate with the bond whole"], "is_a_saddle": true, "energy_kJ_per_mol": 38.9, "changing_bonds_ang": ["Si–Si 2.42", "Si–O 2.69", "Si–O 1.86", "O–Cl 1.83"]}]}, "starts_in_the_search": 8386, "series": ["Si–SiH₃, with H or OH on the centre, in which what changes is the number of OH groups on the centre", "SiH(OH)₂–SiH₃ with each etchant"], "structures_ang": {"the separate cluster": ["O -0.580 -1.739 -0.447", "Si -0.658 -0.163 0.062", "O -0.784 -0.036 1.710", "Si 1.394 0.815 -0.506", "H -1.400 -2.255 -0.507", "H -1.851 0.473 -0.554", "H -1.647 -0.178 2.130", "H 1.439 2.221 -0.027", "H 2.509 0.057 0.121", "H 1.578 0.806 -1.981"], "the reactants' complex": ["O 1.722 0.589 0.988", "Si 2.047 0.001 -0.511", "O 1.512 -1.542 -0.744", "Si 1.179 1.436 -2.170", "O -0.777 0.852 1.545", "Cl -1.146 2.113 2.620", "O -2.439 0.350 -0.444", "O -1.014 -1.632 2.435", "O -1.082 -2.080 -0.322", "H 0.747 0.754 1.232", "H 3.525 -0.079 -0.619", "H 0.536 -1.732 -0.643", "H -0.307 1.503 -2.139", "H 1.695 2.823 -1.994", "H 1.578 0.978 -3.530", "H -1.846 0.649 0.306", "H -2.183 0.900 -1.200", "H -0.168 -1.875 2.839", "H -0.921 -0.661 2.204", "H -1.058 -2.087 0.664", "H -1.601 -1.264 -0.518"], "saddle 1": ["O -1.175 2.351 -0.306", "Si -2.152 1.014 -0.479", "O -3.701 1.559 -0.191", "Si -1.589 -0.671 1.062", "O 0.530 0.343 -1.070", "Cl 0.936 0.800 -2.661", "O 2.360 1.135 0.690", "O 1.272 -2.204 -0.946", "O 2.951 -1.569 1.216", "H -0.252 2.062 -0.457", "H -2.237 0.555 -1.884", "H -3.929 1.826 0.713", "H -0.265 -0.425 1.690", "H -1.554 -2.004 0.402", "H -2.598 -0.744 2.157", "H 3.064 1.602 0.216", "H 1.694 0.880 -0.015", "H 0.942 -1.257 -1.009", "H 0.486 -2.734 -0.748", "H 2.376 -1.921 0.500", "H 2.839 -0.597 1.121"], "intermediate 1": ["O -1.127 -0.381 -1.327", "Si 0.248 0.174 -0.380", "O -0.273 -0.594 1.044", "Si -0.293 2.470 -0.702", "O 1.727 0.959 0.459", "Cl 3.054 -0.079 0.919", "O -0.546 -3.379 0.761", "O -1.254 -3.006 -1.951", "O 1.289 2.195 2.915", "H -1.999 -0.088 -1.021", "H 1.166 -0.617 -1.241", "H 0.668 2.926 2.776", "H 0.222 2.910 -2.033", "H -1.776 2.643 -0.750", "H 0.218 3.450 0.296", "H -0.444 -2.420 0.943", "H -0.775 -3.397 -0.194", "H 0.231 -0.359 1.837", "H -1.202 -2.027 -1.781", "H -0.547 -3.187 -2.589", "H 1.413 1.808 2.019"], "saddle 2": ["O -0.674 -1.100 -1.984", "Si 0.713 -0.545 -1.061", "O 0.532 -1.597 0.257", "Si -0.413 1.616 -1.002", "O 1.827 0.558 -0.241", "Cl 3.532 -0.065 0.212", "O -2.886 -1.770 -0.481", "O -0.587 -0.367 2.517", "O 1.375 1.660 2.316", "H -0.466 -1.773 -2.651", "H 1.723 -1.030 -2.042", "H 1.004 2.547 2.192", "H -1.859 1.372 -0.727", "H 0.018 2.697 -0.078", "H -0.319 2.173 -2.384", "H -2.107 -1.528 -1.038", "H -2.682 -1.394 0.389", "H -0.064 -2.339 0.075", "H 0.017 0.403 2.587", "H -0.227 -0.851 1.742", "H 1.542 1.332 1.403"], "the products' complex": ["O -1.549 -1.277 -1.378", "Si -0.566 -0.276 -2.214", "O 0.888 -0.937 -2.569", "Si -0.897 2.301 -0.403", "O -0.315 1.109 -1.372", "Cl 2.498 -1.941 -0.138", "O -0.485 -0.228 2.672", "O -0.504 -2.306 0.851", "O 1.935 0.576 1.655", "H -1.208 -1.677 -0.525", "H -1.225 0.029 -3.493", "H 1.455 -1.255 -1.819", "H -1.626 3.302 -1.219", "H 0.252 2.951 0.269", "H -1.815 1.739 0.618", "H -1.177 0.418 2.460", "H 0.352 0.167 2.323", "H 0.447 -2.309 0.600", "H -0.565 -1.595 1.535", "H 2.153 -0.165 1.040", "H 1.953 1.374 1.106"], "held point 1": ["O -0.457 1.596 -0.192", "Si -1.731 0.595 -0.538", "O -3.060 1.231 0.231", "Si -1.306 -1.597 0.204", "O 0.558 -1.157 -2.280", "Cl 0.298 -0.487 -3.827", "O 1.855 0.513 -0.928", "O 0.342 1.228 2.552", "O 2.476 -0.339 1.588", "H 0.451 1.293 -0.484", "H -2.100 0.682 -1.970", "H -3.116 1.150 1.196", "H 0.134 -1.865 0.443", "H -1.842 -2.603 -0.752", "H -2.012 -1.818 1.502", "H 1.378 -0.192 -1.543", "H 2.502 0.983 -1.473", "H -0.012 1.485 1.678", "H 1.105 0.653 2.318", "H 2.225 -1.274 1.626", "H 2.311 -0.075 0.647"]}, "run_times": ["search by a learned potential (OrbMol-v2) plus a model of solvation, 3 runs (11 to 21 atoms): 52 to 1,197 s each on 16 vCPUs (AMD EPYC, Intel Xeon).", "convergence of saddles, with the descents to their ends, by B3LYP-D4 in C-PCM water, in PySCF, 5 runs (21 atoms): 413 to 1,209 s each on 8 vCPUs (AMD EPYC, Intel Xeon).", "relaxation of the lowest candidates by B3LYP-D4 in C-PCM water, in PySCF, 3 runs (21 atoms): 312 to 473 s each on 8 vCPUs (Intel Xeon).", "vibrations by B3LYP-D4 in C-PCM water, in PySCF, 6 runs (21 atoms): 402 to 754 s each on 16 vCPUs (AMD EPYC, Intel Xeon).", "def2-TZVPD single points in PySCF, in four functionals in SMD water, and in ωB97M-V also in C-PCM and a vacuum, 13 runs (2 to 21 atoms): 9 to 705 s each on 4 vCPUs (AMD EPYC, Intel Xeon).", "search by a learned potential (OrbMol-v2) plus a model of solvation, 3 runs (2 to 10 atoms): 9 to 215 s each on 4 vCPUs (AMD EPYC).", "relaxation of the lowest candidates by B3LYP-D4 in C-PCM water, in PySCF, 5 runs (2 to 11 atoms): 16 to 142 s each on 4 vCPUs (AMD EPYC, Intel Xeon).", "vibrations by B3LYP-D4 in C-PCM water, in PySCF, 5 runs (2 to 11 atoms): 7 to 141 s each on 4 vCPUs (AMD EPYC)."]}